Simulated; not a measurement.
{"formula": "SiB6", "space_group": "Pm-3m", "property": "the elastic constants, and the bulk, shear and Young's moduli", "method": {"name": "small strains, starting from the crystal as relaxed in LAK", "program": "VASP 6.6.1", "run_in": "LAK", "as_run": ["VASP strained the relaxed crystal, in LAK."], "by_quantity": ["elastic constant C₁₁, elastic constant C₁₂, elastic constant C₁₃, elastic constant C₃₃, elastic constant C₄₄, elastic constant C₆₆: LAK; from a calculation that gave no moduli"], "in_general": "The cell is strained slightly along each independent direction, its atoms are relaxed, and the elastic constants are read from the stresses, in the ground state's own method and magnetic order. The moduli are Hill's means for a dense polycrystal at 0 K. They say how a perfect crystal gives at first, and nothing of when it yields or breaks. Our DFT code, VASP or ABINIT gives the forces and stresses, and our own scripts fit the constants to them. Outside our DFT code they also relax the atoms, and they correct VASP's stress for its cutoff."}, "notes": ["VASP strained the relaxed crystal, in LAK."], "caution": "Some of these results are doubtful; see the notes after them.", "values": {"bulk_modulus_in_GPa": null, "shear_modulus_in_GPa": null, "Young's_modulus_in_GPa": null}, "structure": {"cell": {"a": 4.148}, "sites": [["Si", "1a", 0, 0, 0], ["B", "6f", 0.2007, 0.5, 0.5]], "relaxed_in": "LAK", "starting_structure": "a calculated one from the Materials Project"}, "notes_on_the_results": {"notes": ["Elastic constants in GPa (atoms relaxed under strains of about 1%): C₁₁ = 413, C₁₂ = 14.8, C₄₄ = −19.6.", "The crystal is mechanically unstable, and has no moduli: the strain ε₆ lowers its energy."], "on_the_method": {"caveats": ["The crystal is mechanically unstable, and has no moduli: the strain ε₆ lowers its energy.", "This cubic structure comes from an early report, and calculations find it mechanically unstable. Real SiB₆ is a far larger, disordered orthorhombic crystal."]}}, "run_times": {"this_calculation": ["The learned potential PET-OMat, finite-difference Hessian to precondition DFT's relaxation, 2 runs (7 atoms): 10 s each on 4 vCPUs (AMD EPYC).", "VASP, LAK relaxation in a fixed cell for the elastic constants, 2 runs (7 atoms, 16×16×16 k-mesh, 3 steps): 4.0 min each on 16 vCPUs (AMD EPYC).", "Together these used 2.1 vCPU-hours."]}}